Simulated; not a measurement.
{"formula": "KIrHCl6", "space_group": "P1", "property": "effective masses", "method": {"name": "r²SCAN+rVV10 without spin–orbit coupling or phonons, as the bare bands' conductivity masses, averaged over each edge's carriers at 300 K", "program": "The DFT code and BoltzTraP2 26.3.1", "known_error": "We have no test on magnets or on bands as narrow as its holes', whose masses depend strongly on the functional, and whose real carriers often hop as small polarons."}, "notes": ["A carrier's mass is the harmonic mean over directions.", "The distance to the next band is the least at one k-point, among the states within 0.1 eV of the edge.", "Spin–orbit coupling on its heavy atoms can change the masses markedly.", "The moments are held in their order, which a real crystal may have lost at 300 K. Another order, even of nearly the same energy, can halve or double a heavy mass.", "The remaining notes are on the crystal's structure and ground state.", "Without a U, the gap in r²SCAN+rVV10 of a compound with moments on an open d shell can be several times too narrow.", "The magnetic orders were compared without spin–orbit coupling, which is strong on Ir, and can change which is lowest.", "r²SCAN+rVV10 can choose the wrong magnetic order, or give one to a crystal that really has none."], "caution": "Some of these results are doubtful; see the notes after them.", "structure": {"cell": {"a": 6.065, "b": 6.203, "c": 6.513, "alpha": 96.76, "beta": 98.42, "gamma": 113.69}, "sites": [["K", "1a", 0, 0, 0], ["Ir", "1a", 0.8447, 0.3482, 0.4774], ["H", "1a", 0.3787, 0.3823, 0.4889], ["Cl", "1a", 0.0281, 0.5283, 0.2168], ["Cl", "1a", 0.0902, 0.139, 0.4984], ["Cl", "1a", 0.1501, 0.6505, 0.7361], ["Cl", "1a", 0.5475, 0.0402, 0.2129], ["Cl", "1a", 0.5993, 0.5643, 0.4659], ["Cl", "1a", 0.6539, 0.1666, 0.731]], "relaxed_in": "r²SCAN+rVV10", "starting_structure": "a calculated one from the Alexandria database"}, "values": {"electron_mass_mₑ": 2.7, "electron_masses_by_direction_mₑ": {"at 9° from [11−1]": 1.6, "at 7° from [111]": 2.2, "along [1−10]": 32}, "electron_density_of_states_mass_mₑ": 3.4, "effective_density_of_conduction_states_at_300_K_per_cm3": 1.6e+20, "distance_to_the_next_conduction_band_of_its_spin_eV": 2.04, "hole_mass_mₑ": 3.7, "hole_masses_by_direction_mₑ": {"at 17° from a": 2.3, "at 16° from [110]": 3.4, "at 5° from the normal to the ab plane": 12}, "hole_density_of_states_mass_mₑ": 6.0, "effective_density_of_valence_states_at_300_K_per_cm3": 3.7e+20, "distance_to_the_next_valence_band_of_its_spin_eV": 0.01}, "ground_state": {"method": "r²SCAN+rVV10", "program": "dft", "energy_above_hull_meV_per_atom": 44, "magnetic_order": "antiferromagnetic"}, "notes_on_the_results": {"notes": ["The gap of these bands, 0.41 eV, is well under HSE06's, 1.50, so their edges may be other states than the real ones, or have other shapes.", "The magnetic cell is twice as large as the crystal's primitive cell. That folds the bands, so the next band can be the same one, brought from another wavevector."]}, "run_times": {"this_property": ["r²SCAN+rVV10 single point with band energies, 5 runs (18 atoms, 90 k-points, spin-polarised): from 38 s (bands at 62 k-points) to 2.1 min (bands at 320 k-points) on 16 vCPUs, summing to 7.8 min.", "BoltzTraP2, band interpolation and Boltzmann transport (18 atoms, 12 bands, 584 irreducible k-points): 8 s on 4 vCPUs (AMD EPYC).", "Together these used 2.1 vCPU-hours."]}}